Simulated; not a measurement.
{"formula": "Pd2Zn6Al", "space_group": "C2/m", "property": "optical response and colour of a metal", "method": {"name": "r²SCAN", "program": "dft", "known_error": "In our tests on 21 metals, its reflectance near 633 nm missed the measured one by 4 percentage points in the median, but by 19 to 28 in copper, TiN and AuAl₂, and in an earlier test by 38 in VN."}, "notes": ["The spectrum is that of independent particles, without local fields or spin–orbit coupling. The free electrons' damping isn't calculated, but taken as 0.1 eV. The transitions between bands are smeared by 0.1 eV, and their lifetimes, which would smooth peaks and dips, are left out.", "A reflectance is a flat surface's at normal incidence, and the colour is that of its mirror reflection in daylight. They and ε are means over polarisations. The film is free-standing and has that mean ε, and the sunlight is AM1.5G. The sphere is far smaller than the wavelength, and a value for a range is a mean over photon energy.", "The lowest plasmon is taken as the first energy at which ε₁ rises through zero with an ε₂ under 2, or under 5 if that zero is sharp. The strongest peak of energy loss can lie far higher. Over 8 eV ε₁ often grazes zero, so the plasmon can be many eV wide, and another zero could have counted. Its energy hasn't been tested against measurement."], "values": {"unscreened_plasma_energy_of_free_electrons_eV": 6.57, "least_unscreened_plasma_energy_over_polarisations_eV": 6.23, "polarisation_of_plasmon_and_onset": "none, as they are those of the mean ε", "lowest_plasmon_eV": 13.11, "interband_onset_eV": null, "reflectance_percent": {"450 nm": 61, "550 nm": 62, "633 nm": 62, "650 nm": 63}, "permittivity_at_633_nm": {"ε1": -7.6, "ε2": 19}, "interband_ε2": {"0.5 eV": 85, "0.75 eV": 49, "1 eV": 35, "1.25 eV": 26, "1.5 eV": 24, "2 eV": 19, "3 eV": 15, "5 eV": 5.3}, "plasmonic_quality_−ε1/ε2_at_633_nm": 0.4, "colour_CIELAB": {"L*": 83, "a*": -1, "b*": 0, "C*": 1}, "sunlight_absorbed_by_an_opaque_piece_percent": 29, "daylight_through_a_10_nm_film_percent": 20, "width_of_hyperbolic_range_eV": 0.0, "absorption_of_a_small_sphere_in_water_um2_per_um3": {"400 to 700 nm": 14, "700 to 1350 nm": 3.9}, "mean_interband_ε2_from_800_to_2500_nm": 39}, "structure": {"cell": {"a": 12.61, "b": 2.79, "c": 8.993, "beta": 124.32}, "sites": [["Pd", "4i", 0.3467, 0, 0.7176], ["Zn", "4i", 0.0437, 0, 0.7409], ["Zn", "4i", 0.2401, 0, 0.1111], ["Zn", "4i", 0.3762, 0, 0.4525], ["Al", "2a", 0, 0, 0]], "relaxed_in": "r²SCAN", "starting_structure": "a calculated one from the Alexandria database"}, "ground_state": {"method": "r²SCAN", "program": "dft", "energy_above_hull_meV_per_atom": 112, "magnetic_order": "none"}, "notes_on_the_results": {"notes": ["The free electrons' plasma energy is 6.57 eV (6.9 perpendicular to the ab plane, 6.6 along a and 6.2 along b). With the transitions between bands, the lowest plasmon lies at 13.11 eV, where the mean ε₁ rises through zero and ε₂, with the free electrons' part, is 1.2.", "The mean ε₂ of the transitions between bands is already over 1 at 0.3 eV, the lowest energy that is looked at, so no onset is given. A clear window, in which it stays under 1 just above the plasmon, is looked for only where the plasmon lies under 5 eV.", "At 633 nm, by axis, ε is −13 + 19i at 25° from a, −5.6 + 18i along b and −4.2 + 20i at 60° from c. Depending on the polarisation, the reflectance runs from 58 to 68%, a contrast of 10 points.", "The absorption of a small sphere of it in water has no strong, clear peak between 0.5 and 5 eV, but rises to 99 μm² per μm³ by 5 eV. The sphere's plasmon needs ε₁ near −3.5 and a small ε₂."]}, "run_times": {"this_property": ["r²SCAN single point with independent-particle optics (9 atoms, 480 k-points, 240-point k-mesh for the optics, 108 bands, k·p interpolation between the k-points): 3.3 min on 4 vCPUs (Intel Xeon)."]}}